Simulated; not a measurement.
{"formula": "Na2TiTe3O12", "space_group": "C2/m", "property": "electric field gradients and quadrupole couplings", "method": {"name": "r²SCAN", "program": "dft", "known_error": "In our tests on 74 crystals, 83 quadrupole couplings of various elements lay typically 10% from the measured ones, and within 25% four times in five, though small ones can be far off."}, "notes": ["The gradients are for atoms at rest. Vzz is the tensor's principal value of largest size. A coupling is the size of eQVzz/h, for the isotope's tabulated quadrupole moment Q (Stone, IAEA, INDC(NDS)-0833, 2021). A site's number counts its element's sites in the structure's order.", "Spin–orbit coupling is left out, which can move the gradients at and beside Te. In our tests it moved some heavy elements' by next to nothing, and Bi's in Bi₂Se₃ by over half.", "The remaining notes are on the crystal's structure and ground state.", "The gap in r²SCAN is typically 20 to 30% too narrow, by our tests."], "caution": "Some of these results are doubtful; see the notes after them.", "structure": {"cell": {"a": 12.311, "b": 7.182, "c": 7.139, "beta": 125}, "sites": [["Na", "4e", 0.25, 0.25, 0], ["Ti", "2c", 0, 0, 0.5], ["Te", "2a", 0, 0, 0], ["Te", "4f", 0.25, 0.25, 0.5], ["O", "4i", 0.071, 0, 0.8261], ["O", "4i", 0.3222, 0, 0.5667], ["O", "8j", 0.1271, 0.1959, 0.1751], ["O", "8j", 0.129, 0.1904, 0.5701]], "relaxed_in": "r²SCAN", "starting_structure": "a guess, made by putting other elements into another crystal's structure, and relaxing or resizing it with learned potentials"}, "values": {"sites": {"Na": {"Vzz_1e21_V_per_m2": 2.04, "asymmetry": 0.19, "Vzz_axis": "at 83° to its shortest bond (to O)", "isotope": "23Na", "quadrupole_coupling_size_MHz": 5.13, "highest_NQR_line_MHz": 2.58}, "Ti": {"Vzz_1e21_V_per_m2": 2.0, "asymmetry": 0.8, "isotope": "49Ti", "quadrupole_coupling_size_MHz": 11.9, "highest_NQR_line_MHz": 2.38}, "Te1": {"Vzz_1e21_V_per_m2": -13.4, "asymmetry": 0.33}, "Te2": {"Vzz_1e21_V_per_m2": -16.7, "asymmetry": 0.44}, "O1": {"Vzz_1e21_V_per_m2": 12.2, "asymmetry": 0.24, "isotope": "17O", "quadrupole_coupling_size_MHz": 7.58, "highest_NQR_line_MHz": 2.25}, "O2": {"Vzz_1e21_V_per_m2": 15.0, "asymmetry": 0.56, "isotope": "17O", "quadrupole_coupling_size_MHz": 9.29, "highest_NQR_line_MHz": 2.64}, "O3": {"Vzz_1e21_V_per_m2": 13.7, "asymmetry": 0.68, "isotope": "17O", "quadrupole_coupling_size_MHz": 8.46, "highest_NQR_line_MHz": 2.36}, "O4": {"Vzz_1e21_V_per_m2": 12.7, "asymmetry": 0.24, "isotope": "17O", "quadrupole_coupling_size_MHz": 7.89, "highest_NQR_line_MHz": 2.34}}}, "ground_state": {"method": "r²SCAN", "program": "dft", "energy_above_hull_meV_per_atom": 0, "magnetic_order": "none"}, "notes_on_the_results": {"notes": ["Where the asymmetry is near 1, Vzz's sign and axis say little.", "The remaining notes are on the crystal's structure and ground state.", "The crystal's relaxation began in space group C2 with 18 atoms in the primitive cell, and ended within 0.03 Å of the higher symmetry of space group C2/m."]}, "run_times": {"this_property": ["r²SCAN single point with electric field gradients (18 atoms, 144 k-points): 7 s on 16 vCPUs (AMD EPYC)."]}}